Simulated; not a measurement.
{"formula": "Al2SiO5", "space_group": "Pnnm", "property": "point defect", "of": {"defect": "Mg on Al's site", "site": ["Al", "4e", 0, 0, 0.2418]}, "method": {"name": "DD-RSH-CAM supercell at one k-point, with the atoms held where r²SCAN left them after a search in PBEsol, and corrected for its size", "program": "VASP 6.6.1, with our DFT code for the band gap and the permittivities, and pydefect 0.10.1 for the correction", "known_error": "Four deep acceptors' levels were 0.4 to 1.2 eV deeper than measured."}, "notes": ["VASP then ran DD-RSH-CAM on four of the defect's structures and on the perfect cell, with the atoms held. Those are the states that were stable in r²SCAN or might become so, and the hybrid hasn't tested any other charge. The valence-band top is the perfect cell's highest level, moved by r²SCAN's step from its k-point to the true top, and the gap of 9.4 eV is DD-RSH-CAM's by our DFT code. DD-RSH-CAM's share of exact exchange falls from 100% at short range to 38% at long range, which is the inverse of the crystal's electronic permittivity, and is half way between at 0.3 Å.", "This Mg has no valence electron left to give once the defect's charge is −1, so at +1 the further holes are on the host's atoms. Only the nearest neighbours are listed, so longer bonds may be left out.", "The remaining notes are on the crystal's structure and ground state.", "The gap in r²SCAN is typically 20 to 30% too narrow, by our tests."], "caution": "Some of these results are doubtful; see the notes after them.", "structure": {"cell": {"a": 7.791, "b": 7.897, "c": 5.558}, "sites": [["Al", "4e", 0, 0, 0.2418], ["Al", "4g", 0.1297, 0.3612, 0], ["Si", "4g", 0.2462, 0.7484, 0], ["O", "4g", 0.0773, 0.1371, 0], ["O", "4g", 0.1029, 0.5999, 0], ["O", "4g", 0.4247, 0.6376, 0], ["O", "8h", 0.2298, 0.8666, 0.2396]], "relaxed_in": "r²SCAN", "starting_structure": "a measured one from the Crystallography Open Database"}, "values": {"host_band_gap_eV": 9.4, "stable_charges": [1, 0, -1], "further_charges_may_be_stable": true, "transition_levels": [{"charges": "+1/0", "above_valence_band_eV": 0.79, "below_conduction_band_eV": 8.61}, {"charges": "0/-1", "above_valence_band_eV": 3.24, "below_conduction_band_eV": 6.16}]}, "ground_state": {"method": "r²SCAN", "program": "our DFT code", "energy_above_hull_meV_per_atom": 0, "magnetic_order": "none"}, "notes_on_the_results": {"notes": ["Charges from +1 to −1 were calculated, in a supercell of 64 atoms whose images lie 9.6 Å apart. There, at one mean-value k-point, away from Γ, VASP relaxed ten defect structures with PBEsol, and then, with r²SCAN, the best at each charge that the defect held. A relaxation stops, often at its first step in the second functional, once it is predicted to gain under 4 meV more in the first or 8 meV in the second, and that gain is counted. One that runs out of steps may have up to 50 meV left. The size correction (after Kumagai and Oba) uses a static permittivity of 5.4 to 8.6 by axis. Of two sites it is on the one that is lowest at a charge of −1, by 0.38 eV in PBEsol. Its other charges were started only there, and on another site its levels may differ.", "As the Fermi level rises through the gap, the defect's charge goes from +1 to 0, then −1. (+1/0) lies 0.79 eV above the valence-band top and 8.61 eV below the conduction-band bottom. (0/−1) lies 3.24 eV above the valence-band top and 6.16 eV below the conduction-band bottom.", "Counting from the valence-band top, the study from r²SCAN's energies, in HSE06's gap of 6.8 eV, has (0/−1) at 2.25 eV. That puts (0/−1) 4.57 eV below HSE06's conduction-band bottom. That study's energy at a charge of 0 isn't plain r²SCAN's, whose self-interaction tends to spread a carrier. The trapped hole's energy is taken from its orbital, as calculated in the same structure without that carrier.", "At a charge of −1, it has 6 O at 1.96 to 2.16 Å, where Al had 6 O at 1.83 to 2.08 Å. At a charge of 0, with one unpaired electron and 85% of the atoms' spin on one O, it has 6 O at 1.95 to 2.15 Å, where Al had 6 O at 1.83 to 2.08 Å. At a charge of +1, it has 6 O at 1.89 to 2.18 Å, where Al had 6 O at 1.83 to 2.08 Å, and lies 0.3 Å off the site.", "At a charge of +1, DD-RSH-CAM leaves a force of 1.7 eV/Å, net of any in the perfect cell, on an atom, so that state might gain up to some tenths of an eV by relaxing. With self-interaction taken out, the study in r²SCAN traps a hole 2.25 eV from the valence-band top, at a charge of 0. Methods can differ by half an eV or more on such a carrier, even on one structure.", "No starting structure put a second hole into the first one's distortion, so a state with two may lie lower than any here, which would deepen its level or add one.", "In the study in r²SCAN, the last hole at a charge of +1 is bound hardly more deeply, if at all, than one that traps itself in the perfect crystal, which gains 1.17 eV with its self-interaction avoided. So it may belong or pass to the host, and that charge may not be stable. In our tests on nine oxides of Zn, Cd or main-group metals, DD-RSH-CAM's gap was always wider than the measured one, by 0.7 eV on average. So this gap may be too wide, and levels may lie nearer one edge or both than is given.", "Another form of this crystal is 2 meV per atom lower, so this one may be unstable to a distortion that this supercell can't hold."]}, "run_times": {"this_property": ["Our DFT code, r²SCAN DFPT permittivity and Born charges with their ground state (32 atoms, 24 k-points, further k-points of its own for the field's response): 13 s on 16 vCPUs (AMD EPYC).", "Our DFT code, RPA@r²SCAN dielectric matrix at one q-point with its ground state (32 atoms, 2 k-points, 1,427 empty bands, 150 eV screening cutoff): 48 s on 16 vCPUs (AMD EPYC).", "Our DFT code, DD-RSH-CAM single point (32 atoms, 16 k-points): 78 s on 16 vCPUs (AMD EPYC).", "Our DFT code, r²SCAN single point (32 atoms, 24 k-points): 11 s on 4 vCPUs (AMD EPYC).", "Our DFT code, HSE06 single point (32 atoms, 16 k-points): 43 s on 16 vCPUs (AMD EPYC).", "Our DFT code, r²SCAN single point with band energies (32 atoms, 54 k-points, bands at 4 k-points): 16 s on 4 vCPUs (AMD EPYC).", "Our DFT code, r²SCAN DFPT Γ-point phonons, permittivity and Born charges with their ground state (32 atoms, 24 k-points, further k-points of its own for the field's response): 50 s on 16 vCPUs (AMD EPYC).", "pydefect, finite-size charge corrections, 18 runs: 2 to 3 s each on 4 vCPUs (AMD EPYC), summing to 45 s.", "Its runs, timed or not, include those on the perfect crystal, and the semilocal search for the defect's structures."]}}